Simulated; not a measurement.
{"formula": "NaBa2OsO6", "space_group": "Fm-3m", "property": "orbital make-up of the electronic states", "method": {"name": "r²SCAN, with Löwdin's projections of the states", "program": "our DFT code", "known_error": "In our tests on 61 crystals, our DFT code and VASP agreed within 0.05 eV on a centre and 1 point on a share nine times in ten, but another choice of orbitals often changes a share by 10 to 60% of itself, and typically moves a centre by 0.1 eV, or by 0.3 for an early metal's d and 0.7 for a metal's p."}, "notes": ["Our DFT code projects the states on free atoms' orbitals, made orthogonal by Löwdin's method, and our own script averages over energy, so counts and shares are approximate.", "A shell's centre is the mean energy of the middle 80% of its filled states, over all its element's atoms, and its marks are the means around their 10% and 90% points. Its count includes its share of the bonds, so a formally empty shell has one too.", "What a shell has below the lowest energy that is counted, as in the 2s bands of N, O and F, is left out, so its count can be short.", "Energies are from the Fermi level, and states are counted down to −12 eV, or −17 for Ba 5p. A shell may have gaps between its marks, so its centre is a mean and needn't be a level. Weight in a distant band can pull a mark far out, and the centre too.", "Densities of states are of both spins, and are converged to about 5%, except beside narrow peaks and in dips. Those at the Fermi level are averaged over about 0.1 eV, so beside a steep edge they take in its tail.", "The rest of the states lies in shells that aren't named, such as most elements' outer s, or in no orbital, as between the atoms. Most metals' empty p shells aren't projected on, so their neighbours' counts and shares take in part of that weight.", "The empty d shell of Ba is projected on for the shares, and not for the counts.", "The d shell of Ba is wide enough to take in part of the neighbours' states, so its weight at the Fermi level can be too high.", "These states are calculated without spin–orbit coupling, which would split Ba 5p and Os 5d.", "The remaining notes are on the crystal's structure and ground state.", "Without a U, r²SCAN can turn an insulating oxide or halide with moments into a metal.", "The magnetic orders were compared without spin–orbit coupling, which is strong on Os, and can change which is lowest.", "r²SCAN can give a metal moments that are too large, or that the real one lacks, and can choose the wrong order."], "caution": "The crystal's structure or ground state is in some doubt; see the notes after the results.", "structure": {"cell": {"a": 8.278}, "sites": [["Na", "4a", 0, 0, 0], ["Ba", "8c", 0.25, 0.25, 0.25], ["Os", "4b", 0.5, 0.5, 0.5], ["O", "24e", 0.2728, 0, 0]], "relaxed_in": "r²SCAN", "starting_structure": "a measured one from the Crystallography Open Database"}, "values": {"filled_shells": {"Ba 5p": {"electrons_per_atom": 5.9, "centre_eV": -12.24, "lower_mark_eV": -12.5, "upper_mark_eV": -11.5}, "Os 5d": {"electrons_per_atom": 4.7, "centre_eV": -6.53, "lower_mark_eV": -7.0, "upper_mark_eV": -3.1}, "O 2p": {"electrons_per_atom": 5.0, "centre_eV": -3.51, "lower_mark_eV": -6.6, "upper_mark_eV": -2.0}}, "states_at_the_fermi_level_per_eV_per_atom": 0.38, "mean_states_per_eV_per_atom_in_ranges_from_the_fermi_level": {"−1.5 to 0 eV": 0.067, "−0.3 to 0 eV": 0.27, "0 to 0.3 eV": 0.6, "0 to 1.5 eV": 0.33}, "shares_at_the_fermi_level_percent": {"O 2p": 46, "Os 5d": 45, "Ba 5d": 5, "the rest": 4}, "states_at_the_fermi_level_per_eV_per_atom_of_its_element": {"Ba 5d": 0.1, "Os 5d": 1.71, "O 2p": 0.29}}, "ground_state": {"method": "r²SCAN", "program": "our DFT code", "energy_above_hull_meV_per_atom": 0, "magnetic_order": "ferromagnetic"}, "notes_on_the_results": {"notes": ["Within 1.5 eV of the Fermi level the density of states, per eV and atom and averaged over about 0.1 eV, is highest (0.70) at +0.15 eV. It stays above half of that from −0.08 to +0.42 eV. Unaveraged, it is under 0.002, as in a gap or a very light band, from about −1.62 to −0.57 eV.", "The remaining notes are on the crystal's structure and ground state.", "The Os ions lie on a symmetry axis and, by a rough count from the net moment, may have their d level partly filled. Uniform strains that split it led to no clearly lower state, but no run started from a Jahn–Teller distortion that alternates from ion to ion. So r²SCAN could have missed a gap that needs such a distortion, or an order of the orbitals or charges."]}, "run_times": {"this_property": ["Our DFT code, r²SCAN single point with density of states, 2 runs (10 atoms, 8×8×8 k-mesh, 14×14×14 k-mesh for the density of states, spin-polarised): 14 to 19 s each on 16 vCPUs (AMD EPYC).", "Of these, the runs added for the analysis of the shells (methods run: r²SCAN) used 5.1 vCPU-minutes.", "Of these, the runs added for the analysis of the Fermi level (methods run: r²SCAN) used 3.7 vCPU-minutes.", "A calculation may also rest on runs that weren't added for it."]}}